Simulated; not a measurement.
{"film": "amorphous In–Ga–Zn oxide (In:Ga:Zn = 1:2:1)", "defect": "an oxygen vacancy", "series": "Oxygen vacancies in amorphous In–Ga–Zn oxide (In:Ga:Zn = 1:2:1), from site to site", "method": "Plane-wave PAW DFT in our DFT code, at the one k-point (¼, ¼, ¼) and at the film's own fixed lattice. r²SCAN found the structures, with the middle of a smooth cutoff at 330 eV in the searches and then at 540 eV. HSE06, DD-PBE0 and HISS are single points at those structures, at 510 eV. DD-PBE0 has 1/ε∞ = 0.287 of exact exchange, by the film's calculated ε∞, and HISS is a double range-separated hybrid. An even number of electrons was relaxed without spin, and then tested for a lower magnetic state in r²SCAN, but in the hybrids only at saddles with a narrow gap. \"HSE06, relaxed\" is no single point, but has each structure converged again in HSE06. At each charge DFT relaxed starting structures about the site, and for a full shell that stayed there a learned potential proposed more. The lowest form at the site was taken, which needn't be the lowest in the cell. Where hops were searched, it then settled, step by step, into any lower minimum that it reaches with its electrons kept, either over less than 0.2 eV or, if that minimum is no hop away, by a way no higher than its lowest hop. Values are for the settled form unless they say otherwise. A vacancy lies at that O site of the perfect film which is left over when all O are matched to those by the least movement, so it can move while trapped electrons stay on some of the same metals. An ionised one often settles at another site, and its main level then includes that move. Annealing, which wasn't done, would let an ionised one find lower sites and the glass close up further about it, and so raise its levels. A formation energy has the Fermi level at the conduction edge, counts O from ½O₂ and H from ½H₂ at rest, and has Kumagai and Oba's correction for a charge's images. A level (q/q′) is the Fermi level at which those charges tie. Levels are counted from the same method's conduction edge in the perfect cell, with its atoms at rest, so a negative one is in the gap and a positive one in the band. That edge is at Γ, from a 2×2×2 mesh. Electrons that spread over more than a quarter of the atoms are the band's, and give no value. Atoms' shares and charges, lengths and harmonic wavenumbers are r²SCAN's. A free energy adds the ideal gas and three modes for each atom that comes or goes, and no other change in the film's vibrations or edges. To see whether the glass itself had relaxed, each full shell's form was undone, with any missing O put back in the best of up to 25 holes. A form one hop away wasn't, and may include such a gain. It's the end of one of the lowest few hops, and others may end lower. In, Ga and Zn count as bonded to O within 2.65, 2.35 and 2.5 Å, and to H within 2.45, 2.2 and 2.25. A bond to O is broken or made if it passes that by 0.15 Å on both sides. Coordinates are in Å from the O, the vacant site, the H or the middle of two H.", "film's_making": "The film is modelled by 8 cubic, periodic and stoichiometric cells of 171 atoms, with no surface and no hydrogen of their own. A learned potential cooled each from a melt, at 10 K/ps from 1,900 to 700 K, at no pressure. r²SCAN relaxed the cells to zero pressure, though a cube keeps a shear stress of about 1 GPa, and aged them: it put a vacancy (neutral, and +2) or a proton at each O, or a hydride beside each metal atom, relaxed, undid that and relaxed again, and kept any form that was over 0.04 eV lower with no O–O or metal–metal bond. A wider search can still find lower ones. A sputtered or ALD film isn't made so, and its structure may differ.", "known_errors": "At 34 sites r²SCAN's search was repeated with twice the effort and another seed. Of their 60 forms, 49 kept their energy within 0.05 eV. Seven came out lower, by up to 0.4 eV (about 30% of r²SCAN's gap), and four higher, by up to 0.75. Forms in five compositions were relaxed again in cells eight times as large, in r²SCAN at the lower cutoff and with no new search. Some bare vacancies then gave their electrons to the band, and fell by 0.4 to 1.5 eV (30% of r²SCAN's gap or more), so the small cell can hold forms that a film wouldn't. They were all three neutral ones whose filled level lay within 0.3 eV of the conduction edge, three of 13 from there to 0.7, and seven of nine at +1 within 0.6, but none of 13 deeper forms. With electrons kept at the defect, 39 levels moved by 0.05 eV (root mean square; 4% of that gap), and 81 formation energies by 0.06, but 20 others, in which more than five atoms move over 0.5 Å, by 0.18 (15%). At the same structures, 16 r²SCAN levels differed in VASP by 0.04 eV, and 40 formation energies by 0.07 (root mean squares; 3 and 5% of the gap). From each method's conduction edge, 29 levels lay on average 0.57 eV higher in r²SCAN than in the RPA with G₀W₀'s edge, and 0.40 higher in HSE06 (19 and 14% of G₀W₀'s gap). DD-PBE0's and HISS's differed from the RPA's by 2 and 5% of it (root mean squares), though their gaps are 17% wider. Where the ionised vacancy barely stays at its site, how far it settles depends on the search. ", "lab_check": "We found no measured thermodynamic level or formation energy of this defect in an amorphous film, so those and their trends with composition are unchecked. In crystalline ZnO, each method makes the vacancy deep, with no stable +1 charge, as is observed. Its filled level's depth there was 32% (1.0 eV) less than its absorption peak's energy in HSE06, which misses our bar of 0.8 eV, and 9 to 11% less in DD-PBE0 and HISS. With no bar set, 53 neutral vacancies' filled levels in amorphous InGaZnO₄ were compared with the mean optical depths of states in two sorts of transistor, which were put down to vacancies only by comparison with DFT. On average HSE06's were 17 and 31% too shallow, DD-PBE0's 36 and 13% too deep, and HISS's within 15%. HSE06's gap of amorphous InGaZnO₄ is 21% under measured ones, and DD-PBE0's and HISS's are 8 to 9% over.", "cell": {"atoms": "In18 Ga36 Zn18 O99", "side_Å": 13.02, "film's_density_g/cm³": 5.66}, "site": "cell 6, site 119 (InGa2), an O that was chosen at random, apart from its cell's others", "that_O_in_the_perfect_film": {"its_metals_(and_how_many_O_each_has)": "Ga at 1.81 Å (4 O), Ga at 1.88 Å (4 O), In at 2.30 Å (6 O)", "Bader_charge_e": -1.32, "electron's_potential_energy_over_the_mean_at_O_eV": -0.04, "atoms_within_3.5_Å_xyz": "O 0.00 0.00 0.00; Ga 1.69 -0.55 -0.36; Ga -1.04 -1.34 0.81; In -0.65 2.09 -0.69; O -2.19 1.59 0.65; O -1.19 -0.55 2.52; O 2.66 1.03 -0.52; O -2.63 -1.44 -0.05; O 0.05 -2.82 1.06; O 0.05 -1.05 -2.86; In -1.09 1.66 2.42; O 0.35 2.94 1.09; O 2.75 -1.26 1.01; O 2.03 -1.95 -1.53; O -2.12 1.36 -2.00; Zn -3.38 0.35 -0.32"}, "cell's_gap_eV": {"r²SCAN": 1.63, "HSE06": 2.75, "DD-PBE0": 3.81, "HISS": 3.72, "HSE06, relaxed": 2.82}, "calculated_static_permittivity_in_the_correction": 12.2, "charges": [{"charge": "+2", "starting_structures": "28, of which 4 went to another place or bonding", "has_settled_at_another_O_site": {"its_metals_(and_how_many_O_each_has)": "Ga at 1.88 Å (4 O), Zn at 1.98 Å (4 O), Zn at 2.04 Å (4 O), In at 2.48 Å (6 O)", "Bader_charge_e": -1.3, "electron's_potential_energy_over_the_mean_at_O_eV": 0.03}, "from_the_chosen_site_Å": 3.19, "film's_change": {"furthest_move": "O by 2.69 Å", "move_over_0.5_Å": "6 O, 3 Zn, 2 In and 1 Ga", "bonds_broken": "3 In–O and 4 Zn–O", "bonds_made": "2 In–O, 2 Ga–O and 2 Zn–O"}, "atoms_within_3.5_Å_xyz": "O -0.51 -0.54 -2.40; Ga -1.60 0.81 -1.80; O 1.78 -1.89 0.22; In 0.91 -1.84 -1.65; Zn 1.07 2.37 -0.50; O -2.53 0.86 -0.29; O -0.44 2.28 -1.66; Zn -1.98 -2.05 1.82; O 0.48 3.15 1.15; O -0.34 -3.38 -0.39; O -0.23 -2.46 2.40", "formation_energy_eV": {"r²SCAN": 3.59, "HSE06": 3.82, "DD-PBE0": 4.74, "HISS": 4.77, "HSE06, relaxed": 3.91}, "of_which_the_images'_correction_in_r²SCAN_eV": 0.49, "a_lower_form_one_hop_away": {"hop": "the vacancy moves", "barrier_in_r²SCAN_eV": 0.76, "formation_energy_eV": {"r²SCAN": 3.14, "HSE06": 3.39, "DD-PBE0": 4.36, "HISS": 4.58, "HSE06, relaxed": 3.5}}, "formation_energy_at_the_chosen_site,_before_it_settles_eV": {"r²SCAN": 3.81, "HSE06": 4.02, "DD-PBE0": 4.98, "HISS": 5.13, "HSE06, relaxed": 4.08}}, {"charge": "+1", "starting_structures": "4, of which 1 gave electrons to the conduction band", "trapped_electrons": {"of_the_highest_filled_level": "Ga with 3 O has 41% (and gains 0.56 e)"}, "film's_change": {"furthest_move": "Ga by 0.91 Å", "move_over_0.5_Å": "1 Ga, 2 Zn, 1 O and 1 In", "bonds_broken": "1 Ga–O and 2 Zn–O", "bonds_made": "1 Ga–O and 1 Zn–O"}, "trapped_electrons'_Kohn–Sham_level_eV": {"r²SCAN": -0.78, "HSE06": -1.32, "DD-PBE0": -2.26, "HISS": -1.91, "HSE06, relaxed": -1.34}, "formation_energy_eV": {"r²SCAN": 4.04, "HSE06": 4.1, "DD-PBE0": 4.6, "HISS": 4.84, "HSE06, relaxed": 4.11}, "of_which_the_images'_correction_in_r²SCAN_eV": 0.11}, {"charge": "0", "starting_structures": "34, of which 2 gave electrons to the conduction band", "trapped_electrons": {"of_the_highest_filled_level": "Ga with 3 O has 20% (and gains 0.69 e), Ga with 3 O has 15% (and gains 0.52 e)", "closest_of_those_metals": "Ga–Ga at 2.48 Å, against 3.07 in the perfect film"}, "film's_change": {"furthest_move": "Zn by 0.95 Å", "move_over_0.5_Å": "1 Zn and 1 In", "bonds_broken": "1 Zn–O", "bonds_made": "1 Zn–O"}, "atoms_within_3.5_Å_xyz": "Ga 1.32 -0.70 -0.27; Ga -0.82 -1.42 0.74; O 2.31 0.92 -0.49; O -2.08 1.47 0.55; O -1.07 -0.58 2.46; O -2.49 -1.46 -0.05; In -1.02 2.57 -0.84; In -0.92 1.58 2.30; O 0.03 -1.02 -2.79; O 2.67 -1.35 0.99; O 0.34 2.97 1.02; O 1.98 -1.98 -1.52; Zn -3.16 0.28 -0.65; O -2.13 1.37 -2.14; O -0.06 -3.06 1.31", "trapped_electrons'_Kohn–Sham_level_eV": {"r²SCAN": -1.27, "HSE06": -2.0, "DD-PBE0": -2.98, "HISS": -2.67, "HSE06, relaxed": -2.01}, "formation_energy_eV": {"r²SCAN": 3.52, "HSE06": 3.3, "DD-PBE0": 3.36, "HISS": 3.71, "HSE06, relaxed": 3.28}, "a_lower_form_one_hop_away": {"hop": "the vacancy moves", "barrier_in_r²SCAN_eV": 1.2, "formation_energy_eV": {"r²SCAN": 3.4, "HSE06": 3.13, "DD-PBE0": 3.25, "HISS": 3.73, "HSE06, relaxed": 3.13}}}], "level_(+2/0)_from_the_conduction_edge_eV": {"r²SCAN": -0.04, "HSE06": -0.26, "DD-PBE0": -0.69, "HISS": -0.53, "HSE06, relaxed": -0.31}, "that_level_with_the_lower_forms_one_hop_away_eV": {"r²SCAN": 0.13, "HSE06": -0.13, "DD-PBE0": -0.56, "HISS": -0.42, "HSE06, relaxed": -0.18}, "stable_charge_at_the_conduction_edge,_before_any_hop": {"r²SCAN": "0", "HSE06": "0", "DD-PBE0": "0", "HISS": "0", "HSE06, relaxed": "0"}, "those_methods_agree_on_it": true, "levels_with_every_charge_at_the_chosen_site_eV": {"(+2/0)": {"r²SCAN": -0.15, "HSE06": -0.36, "DD-PBE0": -0.81, "HISS": -0.71, "HSE06, relaxed": -0.4}, "(+2/+1)": {"r²SCAN": 0.23, "HSE06": 0.07, "DD-PBE0": -0.38, "HISS": -0.29, "HSE06, relaxed": 0.04}, "(+1/0)": {"r²SCAN": -0.53, "HSE06": -0.8, "DD-PBE0": -1.24, "HISS": -1.13, "HSE06, relaxed": -0.83}}, "correlation_energy_U_there,_the_second_electron's_level_less_the_first's_eV": {"r²SCAN": -0.76, "HSE06": -0.87, "DD-PBE0": -0.86, "HISS": -0.84, "HSE06, relaxed": -0.87}, "notes": ["In r²SCAN, the other charge is the stable one after that hop."], "note_on_the_runs": "A run of rough relaxations has up to four, with the time of all and the steps of the longest.", "run_times": ["rough r²SCAN relaxations of a search, in our DFT code, 35 runs (170 to 171 atoms): 49 to 640 s each on 8 vCPUs (AMD EPYC, Intel Xeon).", "relaxations with a learned potential, and not DFT, 2 runs (170 atoms): 6 s each on one shared H100.", "r²SCAN relaxation and single point, in our DFT code, 7 runs (170 to 171 atoms): 255 to 412 s each on 8 vCPUs (AMD EPYC).", "single points in HSE06, DD-PBE0, HISS, with the search for lower states, in our DFT code, 5 runs (170 to 171 atoms): 38 to 117 s each on one H200.", "HSE06 relaxation and single point, in our DFT code, 5 runs (170 to 171 atoms): 23 to 48 s each on one H200.", "rough r²SCAN relaxations of a search, in our DFT code (170 atoms): 266 s on 4 vCPUs (Intel Xeon).", "the molecule O₂ in each method, in our DFT code (2 atoms): 88 s on one H200.", "r²SCAN force constants by finite differences, in our DFT code (171 atoms): 217 s on 8 vCPUs (AMD EPYC).", "single points in r²SCAN, HSE06, DD-PBE0, HISS, with the search for lower states, in our DFT code (171 atoms): 139 s on one H200.", "single points in HSE06, with the search for lower states, in our DFT code (171 atoms): 38 s on one H200."]}